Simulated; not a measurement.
{"formula": "Ti2V4Ge3C3", "space_group": "C2/c", "property": "Bader charges", "method": {"name": "r²SCAN, with Bader's analysis of the density", "program": "our DFT code", "known_error": "In our tests on over 100 crystals, our DFT code's and VASP's mean charges of an element differed by 0.01 e in the median, and by about 0.3 e at most, in perchlorates, where our DFT code's match a calculation with all the electrons."}, "notes": ["A Bader charge is not an oxidation state: in a salt it's usually smaller, and in an alloy it also counts how the atoms share the space.", "Our own script averages the atoms' charges, and gives any maximum of the density on a bond between two like atoms of a non-metal or metalloid to those atoms.", "Electrons between the atoms, as in an electride, count as an atom's unless the density has a maximum there."], "values": {"mean_charges_e": {"Ti": 1.53, "V": 1.27, "Ge": -0.87, "C": -1.85}, "mean_basin_volumes_Å3": {"Ti": 9.0, "V": 9.1, "Ge": 19.2, "C": 11.4}}, "structure": {"cell": {"a": 9.045, "b": 5.23, "c": 12.749, "beta": 103.77}, "sites": [["Ti", "8f", 0.0503, 0.0823, 0.9043], ["V", "8f", 0.1121, 0.4145, 0.0853], ["V", "8f", 0.2224, 0.4176, 0.4146], ["Ge", "4e", 0, 0.5573, 0.25], ["Ge", "8f", 0.1797, 0.0958, 0.2504], ["C", "4c", 0.25, 0.25, 0], ["C", "8f", 0.084, 0.2522, 0.5]], "relaxed_in": "r²SCAN", "starting_structure": "a calculated one from the Open Quantum Materials Database"}, "ground_state": {"method": "r²SCAN", "program": "our DFT code", "energy_above_hull_meV_per_atom": 3, "magnetic_order": "none"}, "run_times": {"this_property": ["Our DFT code, r²SCAN single point with Bader charges (24 atoms, 300 k-points): 33 s on 16 vCPUs (AMD EPYC)."]}}